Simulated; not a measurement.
{"step": "Al(Me-amd)(C2H5)2* → Al(C2H5)2* + Me-amd*", "abbreviations": {"Me-amd": "N,N'-dimethylacetamidinate, C4H9N2"}, "face": "θ-CuAl₂(101)", "about": "Part of a network of reactions for the thermal atomic layer deposition of CuAl2 on itself. The slab was cut from the crystal at rev-vdW-DF2's lattice (a = 6.044, c = 4.870 Å), and is 6.3 Å thick, with its lowest 42% of atoms held and Al and Cu outermost. In rev-vdW-DF2 its surface energy is 20% above that of the lowest face that was tried, (001), at chemical potentials midway between those of the film's equilibria with its two neighbouring solids. In rev-vdW-DF2's tests of this slab with Cl, CO and an adatom, a finer k-mesh than the energies' moved an energy of adsorption by up to 0.03 eV (2.5%), a wider cell (where the site was the same) by 0.01 eV (1.1%), and more held layers by 0.11 eV (10.4%), where the percentages are of those energies' mean size. By rev-vdW-DF2's static energies this ending would take up more Al even at the film's Al-poor limit, so a lone fragment here binds to a face that would probably be partly covered. The film is taken to be this form of the crystal, though it may grow in another, or be amorphous.", "method": "Plane-wave PAW DFT in our DFT code. rev-vdW-DF2 made the structures and vibrations, from starts that learned potentials proposed, and r²SCAN+rVV10, optB88-vdW and RPBE are single points on those structures. optB88-vdW is close kin to rev-vdW-DF2, so their agreement shows little, and RPBE has no dispersion, so it binds large fragments too weakly. A star marks what is adsorbed. Each fragment is alone in its cell on a clean face, where a film that grows is crowded and rough. Energies are electronic, with no zero-point energy unless they say so. The slab is Al64Cu32, with its lowest 40 atoms held, in a cell of 1.88 nm² by 25 Å, with a dipole correction. Its k-mesh is 2×2 shifted for structures and 2×2 shifted for energies, which are extrapolated from a Gaussian smearing of 0.2 eV. Each energy had a search for lower electronic states. rev-vdW-DF2's also tested for a magnet, and the other methods have spin only where it found one. Wavenumbers are with the slab held still, so by the reduced mass the stretch of a bond to one of its atoms is too low, by up to about half where that atom is much the lighter. Reactants and products are each at their lowest found, and apart, from runs that aren't among those timed here. Free molecules and solids were relaxed in rev-vdW-DF2 too, in cells and meshes of their own, and each method has one cutoff for them and the slab. Atoms count as bonded within 1.22 times the sum of their covalent radii plus 0.1 Å, and hollows of different stacking aren't told apart.", "search": "The learned potential PET-MAD began 32 scans, and refined the lowest, which it also tried at 24 other places. Another learned potential climbed from 32 copies of the lowest tops. DFT tried 3 of the lowest paths, and a lower one may exist. Moves between sites and conformers are taken to be faster than the step. One calculator jumped between all these structures, which is the likely cause of any warning on its trajectory's energy.", "known_errors": ["Against 15 barriers of small molecules on Ru, Rh, Ir and NiAl, derived from measurements (three are those of functionals that match molecular beams, one of them RPBE), the mean absolute error was 0.41 eV (46% of the mean size) in rev-vdW-DF2, 0.50 (55%) in r²SCAN+rVV10, 0.35 (39%) in optB88-vdW and 0.16 (18%) in RPBE. On average rev-vdW-DF2 put the 7 from the gas 0.56 eV (77%) too low, the 5 splittings on the surface 0.29 eV (31%) too low and the 3 recombinations 0.28 eV (22%) too high. In rev-vdW-DF2, 29 differences between them of over 0.2 eV (0.87 on average) were 58% off, and 86% had the right sign. So rev-vdW-DF2 missed our pass mark (0.2 eV and 25%, with differences under 50% off and 85% right in sign). RPBE met it. Trends between faces are barely tested. No measured case had a halogen, a precursor or a large ligand, or was on Mo or a silicide.", "In all 26 whole reactions that were checked against tabulated enthalpies (of metal halides, carbonyls and RuO₄), all four methods put the way from the gaseous precursor to the film too far uphill, by a mean 1.6 to 1.9 eV a molecule (47% to 57% of the mean size). Their spread doesn't show this error, and how it's shared among the steps is unknown.", "A random 162 steps were searched again on PET-MAD alone, about three times as hard and from another seed. In rev-vdW-DF2 its top was over 0.1 eV lower (about 14% of a typical barrier) in 24, and that much higher in 11. Only 10 of the lower ones were converged saddles that lead to the products, and those were at most 0.5 eV lower.", "As a test of the program alone, VASP made r²SCAN+rVV10 single points on the same structures for 1099 steps of smaller fragments without spin. Its barriers differed from our DFT code's by a mean 0.004 eV (0.6% of their mean size), and by at most 0.03."], "outcome": "The top is a saddle that was converged on DFT's forces, with a negative curvature along its mode. DFT relaxations from its two sides gave the structures before and after it. Those could stop at 0.05 eV/Å, so either may be a shelf and no true minimum.", "top_above_the_reactants_eV": {"rev-vdW-DF2": 0.16, "r²SCAN+rVV10": 0.13, "optB88-vdW": 0.19, "RPBE": 0.2, "range": "0.07 eV, 41% of their mean size (0.06 eV without RPBE)"}, "top_above_the_free_molecule_eV": {"rev-vdW-DF2": -1.31, "r²SCAN+rVV10": -1.56, "optB88-vdW": -1.39, "RPBE": 0.38, "range": "1.94 eV, 167% of their mean size (0.25 eV without RPBE)", "signs": "differ, but only by RPBE's"}, "reaction_energy_eV": {"rev-vdW-DF2": 0.17, "r²SCAN+rVV10": 0.24, "optB88-vdW": 0.2, "RPBE": -0.06, "range": "0.30 eV, 179% of their mean size (0.07 eV without RPBE)", "signs": "differ, but only by RPBE's"}, "rates": {"about": "By transition-state theory, at kT/h over the highest in free energy of the top and the two sides, with no tunnelling, diffusion or count of equivalent paths. Where two fragments meet, a constant is per site, and is to be multiplied by both coverages. The adsorbate's atoms vibrate harmonically on a rigid slab, with imaginary modes and those under 50 cm⁻¹ raised to that, which understates the entropy of what is loosely bound.", "°C": [200, 300, 400], "forward": {"rev-vdW-DF2_zero_point_change_to_the_top_eV": -0.02, "rev-vdW-DF2_prefactor_over_the_top_at_300_°C_per_s": "9.6e+12", "log10_rate_constant_per_s": {"rev-vdW-DF2": [11.5, 11.8, 12.0], "r²SCAN+rVV10": [11.3, 11.8, 12.2], "optB88-vdW": [11.2, 11.5, 11.8], "RPBE": [11.1, 11.5, 11.7], "range": [0.4, 0.3, 0.5], "range_without_RPBE": [0.3, 0.3, 0.4]}}, "backward": {"rev-vdW-DF2_zero_point_change_to_the_top_eV": -0.02, "rev-vdW-DF2_prefactor_over_the_top_at_300_°C_per_s": "1.4e+12", "log10_rate_constant_per_s": {"rev-vdW-DF2": [12.5, 12.5, 12.4], "r²SCAN+rVV10": [13.0, 13.1, 13.1], "optB88-vdW": [12.5, 12.5, 12.4], "RPBE": [9.6, 10.1, 10.4], "range": [3.4, 3.0, 2.7], "range_without_RPBE": [0.5, 0.6, 0.7]}}, "from_the_gas": {"about": "Of an ideal gas that is trapped at every collision, and then either leaves or takes this step, on 15 sites a nm².", "collisions_per_site_and_s_at_10_Pa": [6200.0, 5600.0, 5200.0], "log10_chance_per_collision": {"rev-vdW-DF2": [0.0, 0.0, 0.0], "r²SCAN+rVV10": [0.0, 0.0, 0.0], "optB88-vdW": [0.0, 0.0, 0.0], "RPBE": [-11.5, -10.7, -10.0], "range": [11.5, 10.7, 10.0], "range_without_RPBE": [0.0, 0.0, 0.0]}}}, "in_rev-vdW-DF2": {"apart": {"Al(Me-amd)(C2H5)2*": "Al to 1 Cu; N to 1 Al", "Al(C2H5)2*": "Al to 1 Al and 1 Cu", "Me-amd*": "N to 1 Al (×2)"}, "along_the_path": {"before": {"eV_against_the_top_on_the_structures_mesh": -0.08, "parting_Al1–N20_Å": 2.15, "bonded": "Al to 1 Al and 1 Cu; N to 1 Al (×2); C to 1 Al"}, "top": {"eV_against_the_top_on_the_structures_mesh": 0.0, "parting_Al1–N20_Å": 2.78, "bonded": "Al to 2 Al and 1 Cu; N to 1 Al (×2); C to 1 Al"}, "after": {"eV_against_the_top_on_the_structures_mesh": -0.03, "parting_Al1–N20_Å": 3.45, "bonded": "Al to 1 Al and 1 Cu; N to 1 Al; C to 1 Al; N to 1 Al and 1 Cu"}}, "at_the_top": {"bonds_to_the_slab_Å": {"Al1–Cu(s)": [2.42], "Al1–Al(s)": [3.08, 3.14], "N20–Al(s)": [2.01], "C21–Al(s)": [2.45], "N26–Al(s)": [2.02]}, "own_bonds_Å": {"Al1–C2": 2.0, "C2–C5": 1.54, "Al1–C9": 1.99, "C9–C12": 1.54, "C16–N20": 1.46, "N20–C21": 1.34, "C21–C22": 1.49, "C21–N26": 1.34, "N26–C27": 1.46}, "bader_charge_e": -0.42, "bader_charges_e": {"Al1": 1.99, "C2": -0.66, "C5": 0.03, "C9": -0.64, "C12": 0.03, "C16": 0.33, "N20": -1.39, "C21": 0.97, "C22": 0.01, "N26": -1.34, "C27": 0.33}, "work_function_eV": {"clean": 4.58, "with_it": 3.93}, "d_band_centre_of_the_bonded_atoms_when_clean_eV": -3.3, "largest_move_of_a_slab_atom_Å": 0.39, "wavenumbers_cm-1": "64i 37 44 53 59 67 78 91 100 108 125 129 134 167 171 178 181 189 207 221 225 250 283 300 320 333 522 538 558 566 586 611 645 788 885 906 918 930 934 964 969 1003 1041 1086 1092 1109 1131 1152 1163 1196 1210 1217 1345 1354 1358 1360 1386 1389 1393 1408 1413 1422 1429 1432 1433 1435 1437 1446 1452 1471 1481 2889 2894 2899 2903 2904 2907 2934 2947 2947 2956 2957 2966 2969 2970 2976 2981 3000 3011 3067", "structure_Å": "Al1 0.00 0.00 2.03; C2 1.57 0.88 2.89; H3 2.48 0.82 2.27; H4 1.79 0.31 3.81; C5 1.30 2.35 3.25; H6 0.41 2.47 3.87; H7 2.15 2.80 3.80; H8 1.15 2.97 2.35; C9 -1.52 -0.50 3.22; H10 -1.13 -0.79 4.21; H11 -2.04 -1.38 2.81; C12 -2.53 0.66 3.36; H13 -2.94 0.95 2.38; H14 -3.38 0.39 4.00; H15 -2.06 1.56 3.79; C16 2.49 -2.32 2.49; H17 2.41 -2.14 3.57; H18 3.15 -3.19 2.31; H19 2.98 -1.44 2.04; N20 1.19 -2.51 1.88; C21 0.31 -3.37 2.42; C22 0.45 -3.96 3.78; H23 -0.40 -4.61 4.03; H24 1.38 -4.56 3.83; H25 0.53 -3.17 4.54; N26 -0.68 -3.64 1.55; C27 -1.94 -4.19 2.04; H28 -2.68 -4.13 1.23; H29 -1.85 -5.25 2.32; H30 -2.34 -3.61 2.89; Cu(s) -0.56 -0.16 -0.32; Al(s) -0.68 2.30 0.00; Al(s) 0.16 -2.45 0.16"}}, "notes": ["Whatever has over nine atoms other than H is in a wider cell than the rest. Each energy is taken against its own cell's clean slab.", "In RPBE the reactant lies above the free molecule at this structure, so that method's rates here mean little.", "No barrier was sought between the gas and its adsorbed state.", "In r²SCAN+rVV10 the top lies below the reactants or the products, so the barrier is only the rise to the higher of those."], "run_times": ["a search for a fragment's poses with the learned potential PET-MAD (126 atoms): 1,070 s on 16 vCPUs (AMD EPYC).", "a search for a step's saddles with the learned potential PET-MAD (126 atoms): 1,224 s on 16 vCPUs (Intel Xeon).", "rev-vdW-DF2 search for a saddle and its ends in our DFT code, with the learned potential PET-MAD choosing the steps (126 atoms): 1,362 s on 16 vCPUs (Intel Xeon).", "rev-vdW-DF2 relaxation of a slab in our DFT code (96 atoms): 142 s on 16 vCPUs (Intel Xeon).", "rev-vdW-DF2 single point on a slab in our DFT code, with a search for lower electronic states, 3 runs (96 to 126 atoms): 40 to 200 s each on 16 vCPUs (AMD EPYC, Intel Xeon).", "r²SCAN+rVV10 single point on a slab in our DFT code, with a search for lower electronic states, 2 runs (96 to 126 atoms): 115 to 136 s each on 16 vCPUs (AMD EPYC, Intel Xeon).", "optB88-vdW single point on a slab in our DFT code, with a search for lower electronic states, 2 runs (96 to 126 atoms): 31 to 44 s each on 16 vCPUs (AMD EPYC).", "RPBE single point on a slab in our DFT code, with a search for lower electronic states, 2 runs (96 to 126 atoms): 27 to 52 s each on 16 vCPUs (AMD EPYC).", "searches for saddles and their ends with a learned potential, and not DFT (126 atoms): 32 s on one shared H100.", "rev-vdW-DF2 force constants of an adsorbate by finite differences in our DFT code, 5 runs (126 atoms): 813 to 2,226 s each on 16 vCPUs (AMD EPYC, Intel Xeon)."]}